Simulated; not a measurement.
{"formula": "La5Si3", "space_group": "I4/mcm", "property": "surface energy and work function", "of": {"face": "(1 0 1)", "termination": "half a plane of La, with La at 0.22 Å and Si at 0.77 Å beneath it as cut"}, "method": {"name": "r²SCAN on a slab", "program": "dft", "known_error": "In our r²SCAN tests on four faces of Fe and Ni, work functions were 0.25 to 1.0 eV too low, and Fe's mean surface energy matched measurement; other magnets' are untested."}, "notes": ["Those differ slightly, which adds to the error of any difference between the runs, and can by itself fail a check.", "The slab was started in the crystal's magnetic order, and no other was tried at the face.", "The surface stress is rough: in our test on one face of a metal, it went from 0.8 to 1.9 N/m with the mesh and the thickness.", "The moments are sizes, for each element's outermost atoms, however deep those lie. Each is within a sphere whose radius is about 0.4 of its atom's shortest bond, so a change in that bond at the face changes the value by that alone.", "The cut leaves half of one plane on each side, and a face that ends in a whole plane can have very different values.", "The cut breaks 18.5 La–La (3.31 to 4.08 Å), 16.9 La–Si (3.16 to 3.51 Å) and 1.5 Si–Si (2.53 Å) bonds per nm², for the two new faces together.", "The slab is bare and stoichiometric. A learned potential (PET-OMat) chose its cut and starting positions, from which r²SCAN relaxed it, with its middle held. A reconstruction may have been missed, and no other thickness was tried.", "The remaining notes are on the crystal's structure and ground state.", "r²SCAN can give a metal moments that are too large, or that the real one lacks, and can choose the wrong order."], "caution": "The crystal's structure or ground state is in some doubt; see the notes after the results.", "values": {"surface_energy_J_per_m2": 0.9, "work_function_eV": 2.52, "tensile_surface_stress_averaged_over_directions_N_per_m": 0.5, "outer_atoms_move_out_from_slab_middle_A": {"La": -0.4}, "moment_within_spheres_of_topmost_atoms_μB": {"La": 0.14}, "their_moment_within_spheres_in_the_crystal_μB": {"La": 0.35}}, "structure": {"cell": {"a": 8.035, "c": 14.037}, "sites": [["La", "4c", 0, 0, 0], ["La", "16l", 0.1789, 0.6789, 0.1471], ["Si", "4a", 0, 0, 0.25], ["Si", "8h", 0.3887, 0.8887, 0]], "relaxed_in": "r²SCAN", "starting_structure": "a measured one from the Crystallography Open Database", "slab": {"atoms": 64, "thickness_A": 13.9, "surface_cell": {"a": 9.03, "b": 14.51, "gamma": 97.4}}}, "ground_state": {"method": "r²SCAN", "program": "dft", "energy_above_hull_meV_per_atom": 0, "magnetic_order": "ferromagnetic"}, "notes_on_the_results": {"notes": ["Another cut of this face gives 0.92 J/m², as the mean of its two sides.", "The remaining notes are on the crystal's structure and ground state.", "Learned potentials relaxed some other structures of this formula and put them higher, and DFT didn't calculate them, so one may still be lower."]}, "run_times": {"this_property": ["The learned potential PET-OMat, first guess at the structure, which DFT may not use (16 atoms): 8 s on 4 vCPUs (AMD EPYC).", "The learned potential PET-OMat, screening and relaxations of candidate slabs, 3 runs (at most 96 atoms): from 82 s (1 face) to 4.5 min (14 faces) on 16 vCPUs, summing to 7.4 min.", "r²SCAN relaxation in a fixed cell, 8 runs (spin-polarised, cell with vacuum): from 1.9 min (32 atoms, 25 k-points, 5 steps) to 11 min (64 atoms, 12 k-points, 7 steps) on 16 vCPUs (AMD EPYC), summing to 42 min.", "r²SCAN single point, 7 runs: from 39 s (16 atoms, 490 k-points) to 7.3 min (32 atoms, 42 k-points, spin-polarised, cell with vacuum) on 16 vCPUs (AMD EPYC), summing to 23 min.", "r²SCAN single point (64 atoms, 24 k-points, spin-polarised, cell with vacuum): 6.5 min on 32 vCPUs (AMD EPYC).", "r²SCAN single point, 3 runs (spin-polarised): from 30 min (48 atoms, 30 k-points, cell with vacuum) to 48 min (32 atoms, 240 k-points) on 16 vCPUs (AMD EPYC), summing to 2.1 h.", "r²SCAN single point (48 atoms, 30 k-points, spin-polarised, cell with vacuum): 88 min on 32 vCPUs (Intel Xeon).", "r²SCAN relaxation in a fixed cell, 2 runs (48 atoms, 16 k-points, spin-polarised, cell with vacuum): 80 min (8 steps) and 84 min (9 steps) on 16 vCPUs (AMD EPYC).", "r²SCAN relaxation in a fixed cell (48 atoms, 16 k-points, spin-polarised, cell with vacuum, 5 steps): 2.2 h on 32 vCPUs (AMD EPYC).", "r²SCAN relaxation in a fixed cell, with its SCF unconverged (48 atoms, 16 k-points, spin-polarised, cell with vacuum): 45 min on 16 vCPUs (AMD EPYC).", "r²SCAN single point, with its SCF unconverged (48 atoms, 30 k-points, spin-polarised, cell with vacuum): 92 min on 16 vCPUs (AMD EPYC).", "Together these used 254 vCPU-hours.", "These runs were for 6 cuts of its faces together."]}}